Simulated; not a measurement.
{"formula": "FePd4Zn", "space_group": "P4/mmm", "property": "orbital make-up of the electronic states", "method": {"name": "r²SCAN, with Löwdin's projections of the states", "program": "our DFT code", "known_error": "In our tests on 61 crystals, our DFT code and VASP agreed within 0.05 eV on a centre and 1 point on a share nine times in ten, but another choice of orbitals often changes a share by 10 to 60% of itself, and typically moves a centre by 0.1 eV, or by 0.3 for an early metal's d and 0.7 for a metal's p."}, "notes": ["Our DFT code projects the states on free atoms' orbitals, made orthogonal by Löwdin's method, and our own script averages over energy, so counts and shares are approximate.", "A shell's centre is the mean energy of the middle 80% of its filled states, over all its element's atoms, and its marks are the means around their 10% and 90% points. Its count includes its share of the bonds, so a formally empty shell has one too.", "In our tests against measurement (in arXiv:1505.05245 and arXiv:2007.11150), r²SCAN put the d states of Zn and Cd 1.6 to 3.2 eV too high.", "Energies are from the Fermi level, and states are counted down to −12 eV, or −17 for Zn 3d. A shell may have gaps between its marks, so its centre is a mean and needn't be a level. Weight in a distant band can pull a mark far out, and the centre too.", "Densities of states are of both spins, and are converged to about 5%, except beside narrow peaks and in dips. Those at the Fermi level are averaged over about 0.1 eV, so beside a steep edge they take in its tail.", "The rest of the states lies in shells that aren't named, such as most elements' outer s, or in no orbital, as between the atoms. Most metals' empty p shells aren't projected on, so their neighbours' counts and shares take in part of that weight.", "The remaining notes are on the crystal's structure and ground state.", "r²SCAN puts the magnetic metals Cr, Fe and Co too low in energy beside many of their compounds, so one that has been made can seem unstable, most of all where that element is among its competing phases.", "r²SCAN can give a metal moments that are too large, or that the real one lacks, and can choose the wrong order."], "caution": "The crystal's structure or ground state is in some doubt; see the notes after the results.", "structure": {"cell": {"a": 2.896, "c": 10.226}, "sites": [["Fe", "1a", 0, 0, 0], ["Pd", "2g", 0, 0, 0.3452], ["Pd", "2h", 0.5, 0.5, 0.1548], ["Zn", "1d", 0.5, 0.5, 0.5]], "relaxed_in": "r²SCAN", "starting_structure": "a calculated one from the Alexandria database"}, "values": {"filled_shells": {"Fe 3d": {"electrons_per_atom": 6.4, "centre_eV": -3.9, "lower_mark_eV": -5.6, "upper_mark_eV": -1.2}, "Pd 4d": {"electrons_per_atom": 9.4, "centre_eV": -2.82, "lower_mark_eV": -4.9, "upper_mark_eV": -1.1}, "Zn 3d": {"electrons_per_atom": 10.0, "centre_eV": -7.14, "lower_mark_eV": -7.5, "upper_mark_eV": -6.3}}, "states_at_the_fermi_level_per_eV_per_atom": 0.39, "mean_states_per_eV_per_atom_in_ranges_from_the_fermi_level": {"−1.5 to 0 eV": 1.07, "−0.3 to 0 eV": 0.48, "0 to 0.3 eV": 0.42, "0 to 1.5 eV": 0.59}, "shares_at_the_fermi_level_percent": {"Pd 4d": 41, "Fe 3d": 27, "the rest": 32}, "states_at_the_fermi_level_per_eV_per_atom_of_its_element": {"Fe 3d": 0.63, "Pd 4d": 0.24, "Zn 3d": 0.008}}, "ground_state": {"method": "r²SCAN", "program": "our DFT code", "energy_above_hull_meV_per_atom": 11, "magnetic_order": "antiferromagnetic", "kind_of_order_is_decided_in_this_method": false}, "notes_on_the_results": {"notes": ["Within 1.5 eV of the Fermi level the density of states, per eV and atom and averaged over about 0.1 eV, is highest (1.92) at −1.15 eV. Within 1.5 eV of the Fermi level it is lowest (0.39) at the Fermi level.", "The remaining notes are on the crystal's structure and ground state.", "The magnetic order is undecided, since the lowest states are too close to rank with confidence."]}, "run_times": {"this_property": ["Our DFT code, r²SCAN single point with density of states (12 atoms, 432 k-points, 2,116-point k-mesh for the density of states, spin-polarised): 37 s on 16 vCPUs (AMD EPYC)."]}}